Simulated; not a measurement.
{"formula": "CaPdGaGe2", "space_group": "I-4m2", "property": "relaxed structure and formation energy", "method": {"name": "r²SCAN", "program": "dft", "known_error": "On alloys and other crystals with few anions or none in our tests, it missed measured formation enthalpies by 0.05 eV per atom and volumes by 1.5% on average. Its competing phases and elements may have used any of our builds. Put on one zero, their energies agreed within 0.13 meV per atom in nine of ten, but about one magnetic run in fifty ended in another state."}, "notes": ["A learned potential took the relaxation's first steps, and DFT finished it. No distortion of lower symmetry was looked for, except any that an order of spins or orbitals brings, so the crystal may be unstable against one.", "The hull is built from a list of measured and predicted phases of these elements, in the same method. Most of those were relaxed by a learned potential and then loosely by DFT, which in a few left the potential's cell as it was.", "In our tests the cohesive energies of 22 transition metals missed by 0.4 eV per atom on average, and a compound carries its elements' errors in proportion.", "The states at the Fermi level are averaged over about 0.1 eV.", "Our list of phases has no other structure of this formula, so none was compared."], "values": {"formation_energy_eV_per_atom": -0.547, "energy_above_hull_meV_per_atom": 54, "cohesive_energy_eV_per_atom": 3.9, "band_gap_eV": 0.0, "states_at_fermi_level_per_eV_per_atom": 0.26, "unenhanced_sommerfeld_coefficient_mJ_per_K2_per_mol_of_atoms": 0.61, "density_g_per_cm3": 6.32, "volume_Å3_per_atom": 19.01, "magnetic_order": "none", "dimensions_of_bonding": 3, "is_polar": false, "nearest_neighbours_Å": {"Ge–Ge": 2.47, "Ga–Ge": 2.56, "Pd–Ge": 2.56, "Ca–Ge": 3.22}, "neighbours": {"Ca": "8 Ge at 3.22 Å, 4 Pd at 3.41 Å and 4 Ga at 3.41 Å", "Pd": "4 Ge at 2.56 Å, 4 Ga at 2.98 Å and 4 Ca at 3.41 Å", "Ga": "4 Ge at 2.56 Å, 4 Pd at 2.98 Å and 4 Ca at 3.41 Å", "Ge": "1 Ge at 2.47 Å, 2 Pd at 2.56 Å, 2 Ga at 2.56 Å and 4 Ca at 3.22 Å"}, "lowest_mixture_of_other_formulas": [{"formula": "Ca2PdGe3", "space_group": "P6/mmm", "share_of_atoms": 0.48, "formation_energy_eV_per_atom": -0.746}, {"formula": "PdGa", "space_group": "P2_13", "share_of_atoms": 0.24, "formation_energy_eV_per_atom": -0.656, "structure_is_from": "the Materials Project"}, {"formula": "CaGa2Ge3", "space_group": "Cmc2_1", "share_of_atoms": 0.24, "formation_energy_eV_per_atom": -0.354, "structure_is_by_analogy": true}, {"formula": "Ge", "share_of_atoms": 0.04}], "energy_above_that_mixture_meV_per_atom": 54}, "structure": {"cell": {"a": 4.208, "c": 10.735}, "sites": [["Ca", "2a", 0, 0, 0], ["Pd", "2c", 0, 0.5, 0.25], ["Ga", "2d", 0, 0.5, 0.75], ["Ge", "4e", 0, 0, 0.385]], "relaxed_in": "r²SCAN", "before_relaxation": {"source": "a calculated one from the Alexandria database", "space_group": "I-4m2", "cell": {"a": 4.27, "c": 10.784}, "sites": [["Ca", "2a", 0, 0, 0], ["Pd", "2c", 0, 0.5, 0.25], ["Ga", "2d", 0, 0.5, 0.75], ["Ge", "4e", 0, 0, 0.3845]]}}, "notes_on_the_results": {"notes": ["The formation energy is relative to fcc Ca, fcc Pd (ferromagnetic in r²SCAN, unlike the real metal; the moments lower that metal by about 10 meV per Pd atom), α-Ga and diamond Ge.", "No moments survive from a start with parallel spins."]}, "run_times": {"relaxation_and_ground_state": ["The learned potential PET-MAD, first guess at the structure, which DFT may not use (5 atoms): 9 s on 4 vCPUs (Intel Xeon).", "r²SCAN single point, 4 runs (5 atoms): from 9 s (400 k-points, light settings) to 14 s (400 k-points, spin-polarised, light settings) on 4 vCPUs (Intel Xeon), summing to 47 s.", "r²SCAN relaxation, 2 runs (5 atoms, 5 steps): 23 s (400 k-points) and 24 s (864 k-points) on 4 vCPUs (Intel Xeon).", "r²SCAN single point with band energies (5 atoms, 512 k-points, bands at 187 k-points): 24 s on 4 vCPUs (Intel Xeon).", "Together these used 8.5 vCPU-minutes."]}}